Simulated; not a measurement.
{"property": "binding of a point defect to a dislocation", "host": "GaN", "host_structure": "wurtzite", "dislocation": "threading mixed (a+c) dislocation", "burgers_vector": "1/3⟨11-23⟩, 6.08 Å long", "line": "[0001]", "glide_plane": "{1-100}", "form": "a bonding from a further search, split or spread over 8 Å", "defect": "Ni in place of Ga", "series": ["Substitutes for Ga, and its vacancy, at the threading mixed (a+c) dislocation in GaN, by defect", "Ni in place of Ga at the dislocations of GaN, by dislocation"], "definition": "The defect's energy in the perfect crystal less that at its best place found at the core, each over the same cell without it, so that a positive value means attraction. The defect is defined by the atoms added and removed, and may take any shape. The main value has the Fermi level at the middle of each method's own gap, and on each side the charge that HSE06 makes stable there, among those found. The cores' own bands keep their filling.", "cell": "A periodic cell of 672 atoms, 10.4 Å long along the line, has two straight dislocations of opposite sign. Each lies 17 Å from the nearest other, and the cell was strained to cancel its mean stress, except along the line. One dislocation takes the defect.", "method": "Plane-wave PAW DFT in our DFT code, at 0 K, with no vibrations or spin–orbit coupling. Every run has a cutoff of 330 eV (the middle of its fade, and below the program's default for many elements) and Gaussian smearing of 0.01 eV. r²SCAN relaxed the structures, at its own lattice. The values in HSE06 and a dielectric-dependent r²SCAN hybrid (18.4% exact exchange, which is 1/ε∞ in r²SCAN) are single points on those. Each supercell's energy follows our DFT code's search for lower electronic states, magnetic ones included. The reference is a perfect supercell of 672 atoms with the same length along the line. Forces are under 0.02 eV/Å, at the k-point (¼, ¼, ¼). Charged cells have Kumagai and Oba's correction, with r²SCAN's static permittivity (a mean of 9.9), and the two cells are aligned by the potential at the atoms farthest from the cores. A charge counts only where our own test finds its carriers bound to the defect, and not spread through the cell or along a core. A carrier that only a hybrid's own relaxation would trap is missed.", "search": "At the core the learned potential PET-OMat made 64 relaxations, from unlike sites and from random leaps. At each charge of the main search another learned potential relaxed 44 starts. DFT relaxed 13 structures: the lowest of those and some sites picked for their strain or bonding, and at other charges its own lowest. The perfect crystal was searched likewise, with 4 in DFT.", "known_errors": "This kind of calculation missed its small check against measurements. In Si, r²SCAN binds neutral O 44% and neutral B 90% more strongly than measured, and neutral Au 53% more weakly, though measurements average over sites. A weaker check of sites, mostly against images of nitride alloys, passed with 9 of 10: in eight cases in GaN, AlN and diamond (four from one experiment) r²SCAN puts the solute on the observed side of the core, as its size alone would, and in GaN it picks the dislocation that gathers more Al, but not the one that gathers more Mg. Binding energies in other hosts, and the charge levels, are unchecked. In 15 repeats, a cell with 1.8 times the atoms changed r²SCAN's binding by 0.025 eV (3%) on average, and by up to 0.08 eV (20%) for a charged dopant in GaAs. In 5, a longer line changed it by 0.016 eV (1%) on average. In 29 random cases, two searches from different seeds, one twice as wide and neither with exchanges of atoms, gave main values within 0.05 eV in 25. For a vacancy and an interstitial in SiC they differed by 0.6 and 0.7 eV (19 and 66%). In 6 cases the energy at some charge differed by over 0.1 eV, so the other charges and the levels are less sure. On 67 bindings in 14 semiconductors, r²SCAN in VASP differed by 0.024 eV (2%) on average, and at most by 0.18 eV (43%), for Cu in InP. That leaves out five in which VASP ended in another spin state, and those in which it gave no value. In 58 tests of r²SCAN, PBEsol and RPBE on small cells, these settings gave forces within 0.5% of those at 600 eV with the default cores.", "charge": {"at_the_core": 0, "in_the_perfect_crystal": 0}, "binding_energy_eV": {"r²SCAN": 1.51, "HSE06": 1.39, "dielectric-dependent r²SCAN hybrid": 1.32}, "by_charge": {"+1": {"r²SCAN at the core": "4 N at 1.73–2.01 Å, 0.0 μB, but not stable while the clean core is neutral, so the core itself may hold these carriers", "r²SCAN in the perfect crystal": "leaves holes in a band"}, "0": {"r²SCAN at the core": "3 N at 1.77–1.91 Å, 1.0 μB", "r²SCAN in the perfect crystal": "4 N at 1.94–1.95 Å, 3.0 μB", "binding_eV": {"r²SCAN": 1.51, "HSE06": 1.39}}, "−1": {"r²SCAN at the core": "3 N at 1.89–1.93 Å, 2.0 μB", "r²SCAN in the perfect crystal": "4 N at 2.01–2.02 Å, 2.0 μB", "binding_eV": {"r²SCAN": 1.56, "HSE06": 1.42}}, "−2": {"r²SCAN at the core": "3 N at 1.89–1.97 Å, 1.0 μB, but not stable while the clean core is neutral, so the core itself may hold these carriers", "r²SCAN in the perfect crystal": "not calculated"}}, "charge_levels": {"about": "Transitions between the charges that count, in eV above the perfect crystal's valence edge, so with no shallow, hydrogen-like ones. HSE06 has only the charges that r²SCAN makes stable in or near its gap, at the core or in the crystal. The core's are given only within the window in which the clean core stays neutral, as judged by the clean array's bands and by opening or forming a bond to trap two carriers, with like trials of one.", "r²SCAN": {"crystal's_gap": 2.37, "in_the_perfect_crystal": {"0/−1": 1.51}, "at_the_core": {"0/−1": 1.47}}, "HSE06": {"crystal's_gap": 3.21, "in_the_perfect_crystal": {"0/−1": 1.67}, "at_the_core": {"0/−1": 1.64}}}, "by_place": {"about": "r²SCAN's binding at each unlike place that it relaxed, with the charge 0 there and in the perfect crystal.", "columns": ["x from the core's middle (Å)", "y", "the clean site's volume (% over the crystal's)", "nearest atoms", "binding (eV)"], "rows": [[0.4, 4.5, 8.5, "3 N at 1.77–1.91 Å, with 1 μB, for 3 in the crystal", 1.51], [0.7, -4.0, 16.0, "3 N at 1.84–1.94 Å, with 1 μB, for 3 in the crystal", 0.68], [1.9, 5.2, -7.8, "4 N at 1.84–2.00 Å, with 1 μB, for 3 in the crystal", 0.64], [-0.4, 2.1, -5.2, "5 N at 1.97–2.15 Å, with 1 μB, for 3 in the crystal", 0.5], [-9.2, 9.7, 0.1, "4 N at 1.94–1.95 Å", 0.01, "between the dislocations"]]}, "structures_in_r²SCAN": {"about": "Of the main states. Atoms are given in Å from the guest, with z along the line, and at the core y normal to {1-100}. The crystal's nearest neighbours are 1.95 Å apart. A Löwdin charge depends on its basis, and suits only a comparison of the two places.", "clean_core": {"period_ang": 5.18, "in_5.18_ang_of_line": {"rings_of_3_4_5_or_7_atoms": {"4": 2}, "atoms_without_their_four_usual_neighbours": {"Ga bonded to 3 N": 2, "N bonded to 3 Ga": 2}}, "shortest_and_longest_bonds_ang": {"Ga–N": [1.84, 2.31]}, "least_and_greatest_bond_angle_deg": [81, 143]}, "at_the_core": {"ang_from_the_core's_middle": 4.5, "side": "the extra half-plane's (compressed)", "clean_site's_Voronoi_volume_percent_over_the_crystal's": 8.5, "clean_site's_neighbours": {"N": 3}, "electron's_potential_energy_at_the_clean_site_over_the_far_atoms'_eV": -0.65, "nearest_atoms": "3 N at 1.77–1.91 Å", "ang_off_its_site": 0.15, "host_atoms_that_moved_over_0.3_bonds": 0, "Lowdin_charge_e": 1.14, "moment_added_to_the_cell_muB": 1.0, "guest's_Hirshfeld_moment_muB": 0.75, "atoms": ["Ni 0.00 0.00 0.00", "N -0.32 -0.14 1.74", "N -1.59 0.78 -0.37", "N 1.26 0.85 -1.17", "Ga 1.36 0.75 2.05", "N 0.96 -2.61 0.58", "Ga -1.47 0.75 -2.35", "Ga -0.93 -2.51 1.25", "Ga 1.44 2.59 -0.39", "Ga 2.85 -0.16 -0.89", "N 2.84 -0.09 1.05", "Ga -1.63 2.62 0.16", "Ga -3.04 -0.14 0.70", "Ga 0.91 -2.67 -1.37", "N 1.38 2.59 1.56", "N -2.64 -1.97 0.43", "Ga -1.62 0.84 2.81", "N -0.99 -2.62 -1.97", "N -0.18 -0.24 -3.42", "Ga 1.41 0.73 -3.08"]}, "in_the_perfect_crystal": {"nearest_atoms": "4 N at 1.94–1.95 Å", "ang_off_its_site": 0.01, "host_atoms_that_moved_over_0.3_bonds": 0, "Lowdin_charge_e": 1.37, "moment_added_to_the_cell_muB": 3.0, "guest's_Hirshfeld_moment_muB": 1.85, "relaxation_volume_from_the_cell's_pressure_ang3": -0.6, "atoms": ["Ni 0.00 0.00 0.00", "N -1.59 -0.92 -0.63", "N 1.59 -0.92 -0.63", "N 0.00 1.84 -0.63", "N 0.00 0.00 1.95", "Ga 0.00 1.83 -2.58", "Ga 1.59 -0.92 -2.58", "Ga -1.59 -0.92 -2.59", "Ga -1.59 -0.92 2.59", "Ga 0.00 1.84 2.59", "Ga 1.59 -0.92 2.59", "Ga -1.59 2.75 0.01", "Ga -1.58 -2.75 0.01", "Ga -3.18 0.00 0.01", "Ga 1.59 2.75 0.01", "Ga 3.18 0.00 0.01", "Ga 1.58 -2.76 0.01", "N 0.00 0.00 -3.23"]}}, "run_times": ["r²SCAN relaxation of the host alone in the dipole's cell, with a search for lower electronic states, in our DFT code (672 atoms): 1,044 s on 32 vCPUs (AMD EPYC).", "a search of a defect's sites and shapes, with the learned potential PET-OMat, 2 runs (672 atoms): 168 to 194 s each on 16 vCPUs (AMD EPYC, Intel Xeon).", "r²SCAN relaxation of the defect in the dipole's cell, with a search for lower electronic states, in our DFT code, 6 runs (672 atoms): 1,479 to 13,421 s each on 32 vCPUs (AMD EPYC, Intel Xeon).", "relaxations with a learned potential, and not DFT, 7 runs (672 atoms): 5 to 18 s each on one shared H100.", "r²SCAN relaxation of the defect in the dipole's cell, with a search for lower electronic states, in our DFT code, 7 runs (672 atoms): 81 to 258 s each on one H100.", "r²SCAN relaxation of the host after the guest has left, in the dipole's cell, with a search for lower electronic states, in our DFT code, 2 runs (672 atoms): 44 to 45 s each on one H100.", "HSE06 single point of the defect in the dipole's cell, with a search for lower electronic states, in our DFT code, 4 runs (672 atoms): 172 to 386 s each on one H100.", "HSE06 single point of the host alone in the dipole's cell, with a search for lower electronic states, in our DFT code (672 atoms): 86 s on one H100.", "r²SCAN relaxation of carriers that the clean core traps, in the dipole's cell, with a search for lower electronic states, in our DFT code, 10 runs (672 atoms): 954 to 6,471 s each on 32 vCPUs (AMD EPYC, Intel Xeon).", "r²SCAN relaxation of the host after the guest has left, in the dipole's cell, with a search for lower electronic states, in our DFT code (672 atoms): 1,127 s on 32 vCPUs (AMD EPYC).", "HSE06 single point of carriers that the clean core traps, in the dipole's cell, with a search for lower electronic states, in our DFT code, which lacked memory, which ended unfinished: 1,293 s on 60 vCPUs (Intel Xeon).", "HSE06 single point of carriers that the clean core traps, in the dipole's cell, with a search for lower electronic states, in our DFT code (672 atoms): 4,823 s on 32 vCPUs (Intel Xeon).", "dielectric-dependent r²SCAN hybrid single point of the defect in the dipole's cell, with a search for lower electronic states, in our DFT code (672 atoms): 323 s on one H100.", "dielectric-dependent r²SCAN hybrid single point of the host alone in the dipole's cell, with a search for lower electronic states, in our DFT code (672 atoms): 103 s on one H200.", "r²SCAN relaxation of the host alone in the perfect supercell, with a search for lower electronic states, in our DFT code (672 atoms): 531 s on 32 vCPUs (AMD EPYC).", "r²SCAN relaxation of the defect in the perfect supercell, with a search for lower electronic states, in our DFT code, 4 runs (672 atoms): 1,840 to 3,114 s each on 32 vCPUs (AMD EPYC).", "HSE06 single point of the defect in the perfect supercell, with a search for lower electronic states, in our DFT code, 2 runs (672 atoms): 102 to 426 s each on one H100.", "HSE06 single point of the host alone in the perfect supercell, with a search for lower electronic states, in our DFT code (672 atoms): 81 s on one H100.", "dielectric-dependent r²SCAN hybrid single point of the defect in the perfect supercell, with a search for lower electronic states, in our DFT code (672 atoms): 138 s on one H100.", "dielectric-dependent r²SCAN hybrid single point of the host alone in the perfect supercell, with a search for lower electronic states, in our DFT code (672 atoms): 99 s on one H200."]}